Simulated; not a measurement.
{"material": "PbTiO₃/K₀.₅Na₀.₅NbO₃ on Ba₀.₅Sr₀.₅TiO₃(001)", "family": "junctions of perovskite oxides", "design": {"substrate": "Ba0.5Sr0.5TiO3", "face": "001", "first": "PbTiO3", "second": "K0.5Na0.5NbO3"}, "junction": "PbTiO₃/K₀.₅Na₀.₅NbO₃ on Ba₀.₅Sr₀.₅TiO₃(001)", "structure": "perovskite", "substrate": "Ba₀.₅Sr₀.₅TiO₃", "face": "(001)", "method": {"program": "dft", "version": "0.2.0 for most permittivities and relaxations of superlattices", "settings": "PAW at 520 eV. Each layer is relaxed in r²SCAN as a strained bulk crystal. Its band edges are those of a dielectric-dependent hybrid, which is PBE0 with its share of exact exchange set once to the inverse of the layer's electronic permittivity in r²SCAN. r²SCAN adds the shifts from a finer k-mesh and from spin–orbit coupling. The potentials at the atoms of an r²SCAN superlattice line up the two layers, whose middles are held while the interfaces relax, and the barriers are the mean of its two interfaces'."}, "check_against_measurements": {"summary": "The barrier for holes was compared with five measured junctions (Schafranek et al., 2011; Treske et al., 2015; Baniecki et al., 2017; Kim et al., 2019; Hoffmann et al., 2026), which are too few for a verdict. Two of the five are photoemission values that their authors think 0.3 and 0.4 eV too small, and two more junctions were left out since laboratories disagree. Its mean error was 0.58 eV in a value, more than the measured values' mean size of 0.34 eV, and 0.43 eV in a change between two junctions, which beats predicting no change (0.73 eV) only through one of the five. Two barriers calculated as 1.1 eV were measured as 0.16 and 0.30 eV, and one calculated as −0.54 eV as 0.15 eV. HSE06, which hadn't been chosen beforehand, did better on the same five, with 0.37 eV in a value and 0.16 eV in a change. The barrier for electrons did worse than predicting no change, with a mean error of 1.2 eV on six junctions, whose values were derived from valence offsets and gaps, or from tunnelling fits that their authors call underestimates (Kim et al., 2017 and 2019; Cho et al., 2021). Alloys and the gaps are unchecked.", "properties": {"barrier for holes": {"bar": "missed, with too few cases, an error in a change of 0.43 eV, against a bar of 0.35 and 0.73 for predicting no change, and an error in a value of 0.58 eV, against a bar of 0.17", "least_change_taken_as_resolved": "0.75 eV"}}, "failed": {"barrier for electrons": "an error in a change of 0.83 eV, against a bar of 0.13 and 0.27 for predicting no change"}}, "warnings": "An alloy is one small ordered cell, the interfaces are undoped, and the atoms don't vibrate. Whether a layer could be grown, or would relax its strain, separate or take another structure, is untested. Each bulk layer keeps a centre of inversion, so a ferroelectric is calculated unpolarised. The superlattice's free planes can polarise. In five junctions with a titanate, barring their moves in the plane changed the r²SCAN line-up by up to 0.05 eV. Relaxed in the DFT code's r²SCAN, eleven alloys' lattice constants lay from 0.1% below to 0.8% above the interpolated ones, so an alloy's strains can be out by that much. Two B cations in equal amounts are in rock-salt order, whose gap may be far from a random alloy's. The layers share an AO plane at one interface and a BO₂ plane at the other, and the barriers are the mean of the two. Those planes leave no charge even where the cations' valences differ, so any electron gas is left out.", "definitions": "The barrier for electrons is the second layer's conduction edge less the first's, and that for holes is the first's valence edge less the second's. Of the four methods, the last is the result, and the only one that the check against measurements speaks of. The substrate only sets the lattice in the plane. Strain is positive under tension, against a lattice that in an alloy is interpolated linearly between calculated ones.", "barriers_from_the_first_layer_into_the_second_eV": {"r²SCAN": {"electrons": -0.448, "holes": 0.64}, "HSE06": {"electrons": -0.672, "holes": 0.938}, "dielectric-dependent hybrid": {"electrons": -0.456, "holes": 1.052}, "that hybrid with spin–orbit coupling": {"electrons": -0.457, "holes": 1.041}}, "calculated_alignment": "staggered (type II)", "layers": [{"material": "PbTiO₃", "is_an_ordered_model_of_an_alloy": false, "strains_along_the_cell_vectors_in_the_plane_percent": [0.4, 0.4], "principal_strains_in_the_plane_percent": [0.4, 0.4], "strain_along_the_growth_percent": -0.38, "mean_bonds_A": {"Ti–O": 1.973}, "mean_B_O_B_angles_degrees": {"in the plane": 174.4, "across the plane": 172.4}, "electronic_permittivity_r2scan": 7.6, "share_of_exact_exchange": 0.132, "orbitals_of_the_edges_r2scan": {"valence": {"O 2p": 0.736, "Pb 6s": 0.262}, "conduction": {"Ti 3d": 0.998}}, "gap_eV": {"r²SCAN": 1.838, "HSE06": 2.651, "dielectric-dependent hybrid": 2.473, "that hybrid with spin–orbit coupling": 2.442}, "structure_before_relaxing_A": {"symbols": ["O", "O", "O", "O", "O", "O", "O", "O", "O", "O", "O", "O", "Ti", "Ti", "Ti", "Ti", "Pb", "Pb", "Pb", "Pb"], "cell": [[5.586, 0.0, 0.0], [0.0, 5.586, 0.0], [0.0, 0.0, 7.85039]], "positions": [[1.25685, 1.53615, -0.196252], [4.04985, 1.25685, 0.196252], [1.53615, 4.32915, -0.196252], [4.32915, 4.04985, 0.196252], [0.279311, 0.0, 1.962598], [2.513689, 2.793, 1.962598], [1.25685, 1.53615, 4.121447], [4.04985, 1.25685, 3.728943], [1.53615, 4.32915, 4.121447], [4.32915, 4.04985, 3.728943], [-0.279311, 0.0, 5.887793], [3.072311, 2.793, 5.887793], [0.0, 0.0, 0.0], [2.793, 2.793, 0.0], [0.0, 0.0, 3.925195], [2.793, 2.793, 3.925195], [2.793, 0.0, 1.962598], [0.0, 2.793, 1.962598], [2.793, 0.0, 5.887793], [0.0, 2.793, 5.887793]]}, "structure_after_relaxing_A": {"symbols": ["O", "O", "O", "O", "O", "O", "O", "O", "O", "O", "O", "O", "Ti", "Ti", "Ti", "Ti", "Pb", "Pb", "Pb", "Pb"], "cell": [[5.586, 0.0, 0.0], [0.0, 5.586, 0.0], [0.0, 0.0, 7.838933]], "positions": [[1.392346, 1.400666, 7.743263], [4.185346, 1.392334, 0.09567], [1.400654, 4.193666, 7.743263], [4.193654, 4.185334, 0.09567], [0.130158, -0.000698, 1.959733], [2.662842, 2.792302, 1.959733], [1.392346, 1.400666, 4.015137], [4.185346, 1.392334, 3.823796], [1.400654, 4.193666, 4.015137], [4.193654, 4.185334, 3.823796], [5.455842, 0.000698, 5.8792], [2.923158, 2.793698, 5.8792], [-0.0, -0.0, 0.0], [2.793, 2.793, 0.0], [-0.0, -0.0, 3.919467], [2.793, 2.793, 3.919467], [2.8012, 0.00043, 1.959733], [-0.0082, 2.79343, 1.959733], [2.7848, -0.00043, 5.8792], [0.0082, 2.79257, 5.8792]]}}, {"material": "K₀.₅Na₀.₅NbO₃", "is_an_ordered_model_of_an_alloy": true, "strains_along_the_cell_vectors_in_the_plane_percent": [0.25, 0.25], "principal_strains_in_the_plane_percent": [0.25, 0.25], "strain_along_the_growth_percent": 1.01, "mean_bonds_A": {"Nb–O": 1.98}, "mean_B_O_B_angles_degrees": {"in the plane": 178.5, "across the plane": 179.2}, "electronic_permittivity_r2scan": 5.56, "share_of_exact_exchange": 0.18, "orbitals_of_the_edges_r2scan": {"valence": {"O 2p": 1.0}, "conduction": {"Nb 4d": 1.0}}, "gap_eV": {"r²SCAN": 2.029, "HSE06": 2.917, "dielectric-dependent hybrid": 3.069, "that hybrid with spin–orbit coupling": 3.026}, "structure_before_relaxing_A": {"symbols": ["O", "O", "O", "O", "O", "O", "O", "O", "O", "O", "O", "O", "Nb", "Nb", "Nb", "Nb", "K", "Na", "K", "Na"], "cell": [[5.586, 0.0, 0.0], [0.0, 5.586, 0.0], [0.0, 0.0, 7.868144]], "positions": [[1.25685, 1.53615, -0.196704], [4.04985, 1.25685, 0.196704], [1.53615, 4.32915, -0.196704], [4.32915, 4.04985, 0.196704], [0.2793, 0.0, 1.967036], [2.5137, 2.793, 1.967036], [1.25685, 1.53615, 4.130776], [4.04985, 1.25685, 3.737369], [1.53615, 4.32915, 4.130776], [4.32915, 4.04985, 3.737369], [-0.2793, 0.0, 5.901108], [3.0723, 2.793, 5.901108], [0.0, 0.0, 0.0], [2.793, 2.793, 0.0], [0.0, 0.0, 3.934072], [2.793, 2.793, 3.934072], [2.793, 0.0, 1.967036], [0.0, 2.793, 1.967036], [2.793, 0.0, 5.901108], [0.0, 2.793, 5.901108]]}, "structure_after_relaxing_A": {"symbols": ["O", "O", "O", "O", "O", "O", "O", "O", "O", "O", "O", "O", "Nb", "Nb", "Nb", "Nb", "K", "Na", "K", "Na"], "cell": [[5.586, 0.0, 0.0], [0.0, 5.586, 0.0], [0.0, 0.0, 7.959828]], "positions": [[1.367606, 1.425407, 7.948758], [4.185107, 1.392121, -0.007278], [1.400893, 4.193879, 7.967106], [4.218394, 4.160593, 0.01107], [0.002051, 0.015385, 1.989957], [2.789975, 2.78205, 1.989957], [1.367606, 1.425407, 3.990984], [4.185107, 1.392121, 3.987192], [1.400893, 4.193879, 3.972636], [4.218394, 4.160593, 3.968844], [5.583949, -0.015385, 5.969871], [2.796025, 2.80395, 5.969871], [-0.0, -0.0, 0.0], [2.793, 2.793, 0.0], [-0.0, -0.0, 3.979914], [2.793, 2.793, 3.979914], [2.793689, -0.001262, 1.989957], [0.001024, 2.790304, 1.989957], [2.792311, 0.001262, 5.969871], [-0.001024, 2.795696, 5.969871]]}}], "superlattice": {"thicknesses_A": {"K₀.₅Na₀.₅NbO₃": 21.9, "PbTiO₃": 25.5}, "atoms_held": [1, 3, 6, 8, 11, 14, 17, 20, 23, 26, 29, 31, 34, 36, 39, 42, 45, 48, 51, 53, 56, 59, 63, 66, 70, 73, 76, 79, 82, 85, 89, 92, 95, 98, 102, 105, 108, 111, 115, 118], "structure_before_relaxing_A": {"symbols": ["O", "O", "O", "O", "O", "O", "O", "O", "O", "O", "O", "O", "O", "O", "O", "O", "O", "O", "O", "O", "O", "O", "O", "O", "O", "O", "O", "O", "O", "O", "O", "O", "O", "Nb", "Nb", "Nb", "Nb", "Nb", "Nb", "Nb", "Nb", "Nb", "Nb", "Nb", "K", "K", "K", "Na", "Na", "Na", "K", "K", "Na", "Na", "Na", "O", "O", "O", "O", "O", "O", "O", "O", "O", "O", "O", "O", "O", "O", "O", "O", "O", "O", "O", "O", "O", "O", "O", "O", "O", "O", "O", "O", "O", "O", "O", "O", "O", "O", "O", "O", "O", "O", "O", "Ti", "Ti", "Ti", "Ti", "Ti", "Ti", "Ti", "Ti", "Ti", "Ti", "Ti", "Ti", "Ti", "Pb", "Pb", "Pb", "Pb", "Pb", "Pb", "Pb", "Pb", "Pb", "Pb", "Pb", "Pb", "Pb"], "cell": [[5.586, 0.0, 0.0], [0.0, 5.586, 0.0], [0.0, 0.0, 47.366059]], "positions": [[1.367606, 1.425407, 47.354989], [1.367606, 1.425407, 7.948758], [1.367606, 1.425407, 15.908586], [4.185107, 1.392121, 7.95255], [4.185107, 1.392121, 15.912378], [1.400893, 4.193879, 0.007278], [1.400893, 4.193879, 7.967106], [1.400893, 4.193879, 15.926934], [4.218394, 4.160593, 7.970898], [4.218394, 4.160593, 15.930726], [0.002051, 0.015385, 1.989957], [0.002051, 0.015385, 9.949785], [0.002051, 0.015385, 17.909613], [2.789975, 2.78205, 1.989957], [2.789975, 2.78205, 9.949785], [2.789975, 2.78205, 17.909613], [1.367606, 1.425407, 3.990984], [1.367606, 1.425407, 11.950812], [1.367606, 1.425407, 19.91064], [4.185107, 1.392121, 3.987192], [4.185107, 1.392121, 11.94702], [4.185107, 1.392121, 19.906848], [1.400893, 4.193879, 3.972636], [1.400893, 4.193879, 11.932464], [1.400893, 4.193879, 19.892292], [4.218394, 4.160593, 3.968844], [4.218394, 4.160593, 11.928672], [4.218394, 4.160593, 19.8885], [5.583949, 5.570615, 5.969871], [5.583949, 5.570615, 13.929699], [2.796025, 2.80395, 5.969871], [2.796025, 2.80395, 13.929699], [2.796025, 2.80395, 21.889527], [0.0, 0.0, -0.0], [0.0, 0.0, 7.959828], [0.0, 0.0, 15.919656], [2.793, 2.793, 7.959828], [2.793, 2.793, 15.919656], [0.0, 0.0, 3.979914], [0.0, 0.0, 11.939742], [0.0, 0.0, 19.89957], [2.793, 2.793, 3.979914], [2.793, 2.793, 11.939742], [2.793, 2.793, 19.89957], [2.793689, 5.584738, 1.989957], [2.793689, 5.584738, 9.949785], [2.793689, 5.584738, 17.909613], [0.001024, 2.790304, 1.989957], [0.001024, 2.790304, 9.949785], [0.001024, 2.790304, 17.909613], [2.792311, 0.001262, 5.969871], [2.792311, 0.001262, 13.929699], [5.584976, 2.795696, 5.969871], [5.584976, 2.795696, 13.929699], [5.584976, 2.795696, 21.889527], [1.392346, 1.400666, 23.75359], [1.392346, 1.400666, 31.592523], [1.392346, 1.400666, 39.431456], [4.185346, 1.392334, 23.94493], [4.185346, 1.392334, 31.783863], [4.185346, 1.392334, 39.622796], [4.185346, 1.392334, 0.09567], [1.400654, 4.193666, 23.75359], [1.400654, 4.193666, 31.592523], [1.400654, 4.193666, 39.431456], [4.193654, 4.185334, 23.94493], [4.193654, 4.185334, 31.783863], [4.193654, 4.185334, 39.622796], [4.193654, 4.185334, 0.09567], [0.130158, 5.585302, 25.808993], [0.130158, 5.585302, 33.647926], [0.130158, 5.585302, 41.486859], [2.662842, 2.792302, 25.808993], [2.662842, 2.792302, 33.647926], [2.662842, 2.792302, 41.486859], [1.392346, 1.400666, 27.864397], [1.392346, 1.400666, 35.70333], [1.392346, 1.400666, 43.542263], [4.185346, 1.392334, 27.673056], [4.185346, 1.392334, 35.511989], [4.185346, 1.392334, 43.350922], [1.400654, 4.193666, 27.864397], [1.400654, 4.193666, 35.70333], [1.400654, 4.193666, 43.542263], [4.193654, 4.185334, 27.673056], [4.193654, 4.185334, 35.511989], [4.193654, 4.185334, 43.350922], [5.455842, 0.000698, 21.889527], [5.455842, 0.000698, 29.72846], [5.455842, 0.000698, 37.567393], [5.455842, 0.000698, 45.406326], [2.923158, 2.793698, 29.72846], [2.923158, 2.793698, 37.567393], [2.923158, 2.793698, 45.406326], [0.0, 0.0, 23.84926], [0.0, 0.0, 31.688193], [0.0, 0.0, 39.527126], [2.793, 2.793, 23.84926], [2.793, 2.793, 31.688193], [2.793, 2.793, 39.527126], [2.793, 2.793, -0.0], [0.0, 0.0, 27.768727], [0.0, 0.0, 35.60766], [0.0, 0.0, 43.446593], [2.793, 2.793, 27.768727], [2.793, 2.793, 35.60766], [2.793, 2.793, 43.446593], [2.8012, 0.00043, 25.808993], [2.8012, 0.00043, 33.647926], [2.8012, 0.00043, 41.486859], [5.5778, 2.79343, 25.808993], [5.5778, 2.79343, 33.647926], [5.5778, 2.79343, 41.486859], [2.7848, 5.58557, 21.889527], [2.7848, 5.58557, 29.72846], [2.7848, 5.58557, 37.567393], [2.7848, 5.58557, 45.406326], [0.0082, 2.79257, 29.72846], [0.0082, 2.79257, 37.567393], [0.0082, 2.79257, 45.406326]]}, "structure_after_relaxing_A": {"symbols": ["O", "O", "O", "O", "O", "O", "O", "O", "O", "O", "O", "O", "O", "O", "O", "O", "O", "O", "O", "O", "O", "O", "O", "O", "O", "O", "O", "O", "O", "O", "O", "O", "O", "Nb", "Nb", "Nb", "Nb", "Nb", "Nb", "Nb", "Nb", "Nb", "Nb", "Nb", "K", "K", "K", "Na", "Na", "Na", "K", "K", "Na", "Na", "Na", "O", "O", "O", "O", "O", "O", "O", "O", "O", "O", "O", "O", "O", "O", "O", "O", "O", "O", "O", "O", "O", "O", "O", "O", "O", "O", "O", "O", "O", "O", "O", "O", "O", "O", "O", "O", "O", "O", "O", "Ti", "Ti", "Ti", "Ti", "Ti", "Ti", "Ti", "Ti", "Ti", "Ti", "Ti", "Ti", "Ti", "Pb", "Pb", "Pb", "Pb", "Pb", "Pb", "Pb", "Pb", "Pb", "Pb", "Pb", "Pb", "Pb"], "cell": [[5.586, 0.0, 0.0], [0.0, 5.586, 0.0], [0.0, 0.0, 47.366059]], "positions": [[1.464751, 1.382989, 47.338656], [1.367606, 1.425407, 7.948758], [1.401955, 1.3634, 15.889001], [4.185107, 1.392121, 7.95255], [4.217278, 1.445549, 15.911723], [1.442569, 4.182218, -0.009489], [1.400893, 4.193879, 7.967106], [1.290264, 4.106615, 15.920034], [4.218394, 4.160593, 7.970898], [4.115448, 4.239035, 15.934043], [0.028622, 0.014062, 2.015093], [0.002051, 0.015385, 9.949785], [-0.001834, 0.032266, 17.906094], [2.746673, 2.786106, 2.007142], [2.789975, 2.78205, 9.949785], [2.702414, 2.769552, 17.901197], [1.264851, 1.505575, 4.019344], [1.367606, 1.425407, 11.950812], [1.184987, 1.586214, 19.923462], [4.092784, 1.318857, 3.982283], [4.185107, 1.392121, 11.94702], [3.986831, 1.216878, 19.905458], [1.424671, 4.251087, 4.001925], [1.400893, 4.193879, 11.932464], [1.515173, 4.338849, 19.897992], [4.247499, 4.118408, 3.966658], [4.218394, 4.160593, 11.928672], [4.332954, 4.019952, 19.815495], [5.568299, 5.570329, 5.980242], [5.583949, 5.570615, 13.929699], [2.774181, 2.802871, 5.974479], [2.796025, 2.80395, 13.929699], [2.7823, 2.820106, 21.850126], [-0.09947, 0.008738, 0.089478], [0.0, 0.0, 7.959828], [0.096354, -0.00348, 15.915319], [2.793, 2.793, 7.959828], [2.892533, 2.795169, 15.920886], [0.095048, 0.012161, 4.023797], [0.0, 0.0, 11.939742], [0.128056, 0.036588, 19.889534], [2.89085, 2.788485, 3.963437], [2.793, 2.793, 11.939742], [2.92351, 2.793684, 19.892623], [2.78814, 5.583989, 1.989224], [2.793689, 5.584738, 9.949785], [2.845224, 5.579902, 17.873571], [0.015557, 2.814822, 2.017309], [0.001024, 2.790304, 9.949785], [0.194812, 2.82964, 17.896402], [2.816797, -0.002438, 5.986771], [2.792311, 0.001262, 13.929699], [5.687409, 2.81078, 5.992233], [5.584976, 2.795696, 13.929699], [5.812885, 2.855975, 21.976196], [1.332725, 1.403802, 23.776339], [1.392346, 1.400666, 31.592523], [1.468467, 1.380691, 39.458998], [4.108459, 1.380899, 23.823527], [4.185346, 1.392334, 31.783863], [4.260999, 1.40976, 39.576581], [4.253691, 1.437338, 0.028966], [1.327345, 4.175463, 23.815389], [1.400654, 4.193666, 31.592523], [1.464264, 4.199822, 39.455785], [4.105029, 4.213738, 23.853749], [4.193654, 4.185334, 31.783863], [4.259045, 4.178793, 39.581092], [4.239392, 4.166076, 0.035738], [-0.070581, 5.597832, 25.789799], [0.130158, 5.585302, 33.647926], [0.144317, 5.583293, 41.489859], [2.661242, 2.77577, 25.788173], [2.662842, 2.792302, 33.647926], [2.857419, 2.78798, 41.486519], [1.321336, 1.409138, 27.81277], [1.392346, 1.400666, 35.70333], [1.486522, 1.367811, 43.475841], [4.110353, 1.376205, 27.72847], [4.185346, 1.392334, 35.511989], [4.27458, 1.414575, 43.429363], [1.317026, 4.170565, 27.79554], [1.400654, 4.193666, 35.70333], [1.478163, 4.212718, 43.472065], [4.112288, 4.209067, 27.716074], [4.193654, 4.185334, 35.511989], [4.271531, 4.173333, 43.423525], [5.453729, -0.045854, 21.853006], [5.436333, -0.007842, 29.723478], [5.455842, 0.000698, 37.567393], [5.664969, -0.009066, 45.406489], [2.803222, 2.795631, 29.721156], [2.923158, 2.793698, 37.567393], [2.917277, 2.80101, 45.412464], [0.155632, 0.009441, 23.824449], [0.0, 0.0, 31.688193], [-0.114092, 0.007216, 39.518164], [2.914863, 2.808447, 23.825763], [2.793, 2.793, 31.688193], [2.694143, 2.799394, 39.525316], [2.66397, 2.798548, 0.086266], [0.124742, 0.010155, 27.764083], [0.0, 0.0, 35.60766], [-0.126632, 0.009902, 43.428735], [2.929171, 2.80242, 27.759964], [2.793, 2.793, 35.60766], [2.65781, 2.803133, 43.478669], [3.051757, 0.023969, 25.811468], [2.8012, 0.00043, 33.647926], [2.568381, 0.020531, 41.489054], [5.829807, 2.817132, 25.755715], [5.5778, 2.79343, 33.647926], [5.334847, 2.814776, 41.485386], [2.992602, 5.607046, 22.043974], [2.943999, 5.598631, 29.723003], [2.7848, 5.58557, 37.567393], [2.559825, 5.595658, 45.392332], [0.187603, 2.806873, 29.727967], [0.0082, 2.79257, 37.567393], [-0.243872, 2.812112, 45.412167]]}}, "run_times": ["r²SCAN relaxation of a strained layer in the DFT code, 4 runs (20 atoms): 35 to 63 s each on 16 vCPUs (AMD EPYC).", "r²SCAN bands and permittivity of a strained layer in the DFT code, 2 runs (20 atoms): 52 to 94 s each on 16 vCPUs (AMD EPYC).", "r²SCAN, HSE06, dielectric-dependent hybrid and spin–orbit levels of a strained layer in the DFT code, 2 runs (20 atoms): 122 to 199 s each on 16 vCPUs (AMD EPYC, Intel Xeon).", "r²SCAN relaxation of the superlattice (120 atoms): 518 s on 16 vCPUs (Intel Xeon)."]}